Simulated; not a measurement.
{"formula": "Ni4AlSi", "space_group": "C2/m", "property": "optical response and colour of a metal", "method": {"name": "r²SCAN", "program": "dft", "known_error": "In our tests on 21 metals, its reflectance near 633 nm missed the measured one by 4 percentage points in the median, but by 19 to 28 in copper, TiN and AuAl₂, and in an earlier test by 38 in VN."}, "notes": ["The spectrum is that of independent particles, without local fields or spin–orbit coupling. The free electrons' damping isn't calculated, but taken as 0.1 eV. The transitions between bands are smeared by 0.1 eV, and their lifetimes, which would smooth peaks and dips, are left out.", "A reflectance is a flat surface's at normal incidence, and the colour is that of its mirror reflection in daylight. They and ε are means over polarisations. The film is free-standing and has that mean ε, and the sunlight is AM1.5G. The sphere is far smaller than the wavelength, and a value for a range is a mean over photon energy.", "The lowest plasmon is taken as the first energy at which ε₁ rises through zero with an ε₂ under 2, or under 5 if that zero is sharp. The strongest peak of energy loss can lie far higher. Over 8 eV ε₁ often grazes zero, so the plasmon can be many eV wide, and another zero could have counted. Its energy hasn't been tested against measurement."], "caution": "The crystal's structure or ground state is in some doubt; see the notes after the results.", "values": {"unscreened_plasma_energy_of_free_electrons_eV": 5.8, "least_unscreened_plasma_energy_over_polarisations_eV": 5.49, "polarisation_of_plasmon_and_onset": "none, as they are those of the mean ε", "lowest_plasmon_eV": 18.94, "interband_onset_eV": null, "reflectance_percent": {"450 nm": 40, "550 nm": 50, "633 nm": 57, "650 nm": 58}, "permittivity_at_633_nm": {"ε1": -5.3, "ε2": 11}, "interband_ε2": {"0.5 eV": 44, "0.75 eV": 19, "1 eV": 18, "1.25 eV": 18, "1.5 eV": 15, "2 eV": 11, "3 eV": 8.0, "5 eV": 7.2}, "plasmonic_quality_−ε1/ε2_at_633_nm": 0.47, "colour_CIELAB": {"L*": 76, "a*": 2, "b*": 11, "C*": 11}, "sunlight_absorbed_by_an_opaque_piece_percent": 38, "daylight_through_a_10_nm_film_percent": 40, "width_of_hyperbolic_range_eV": 0.0, "absorption_of_a_small_sphere_in_water_um2_per_um3": {"400 to 700 nm": 26, "700 to 1350 nm": 6.3}, "mean_interband_ε2_from_800_to_2500_nm": 20}, "structure": {"cell": {"a": 8.891, "b": 2.715, "c": 5.751, "beta": 109.07}, "sites": [["Ni", "4i", 0.336, 0, 0.1847], ["Ni", "4i", 0.3482, 0, 0.6573], ["Al", "2a", 0, 0, 0], ["Si", "2c", 0, 0, 0.5]], "relaxed_in": "r²SCAN", "starting_structure": "a calculated one from the Alexandria database"}, "ground_state": {"method": "r²SCAN", "program": "dft", "energy_above_hull_meV_per_atom": 89, "magnetic_order": "none"}, "notes_on_the_results": {"notes": ["The free electrons' plasma energy is 5.80 eV (6.0 along b, 5.9 at 12° from c and 5.5 at 31° from a). The mean ε₁ first rises through zero at 2.78 eV, but with an ε₂ of 8.5 that is too damped to count as a plasmon. The lowest zero that is sharp, or has little loss, is the plasmon at 18.94 eV.", "Up to 8 eV, the mean ε₂ of the transitions between bands has a local peak of 10 at 6.2 eV. It is already over 1 at 0.3 eV, the lowest energy that is looked at, so no onset is given. A clear window, in which it stays under 1 just above the plasmon, is looked for only where the plasmon lies under 5 eV.", "At 633 nm, by axis, ε is −7.8 + 10i at 5° from c, −5.0 + 10i along b and −3.1 + 13i nearly perpendicular to the bc plane. Depending on the polarisation, the reflectance runs from 52 to 62%, a contrast of 10 points.", "The absorption of a small sphere of it in water has no strong, clear peak between 0.5 and 5 eV. The sphere's plasmon needs ε₁ near −3.5 and a small ε₂.", "From 2.65 eV to 3.05 eV, ε₁ is negative for one polarisation and positive for another, and that is the widest of several such stretches. But to count as hyperbolic it has to be larger in size than ε₂ in both, and no such range is 0.05 eV wide. Within that stretch it comes nearest at 2.75 eV, where ε is −0.61 + 8.0i at 3° from c and 0.57 + 7.7i along b.", "The remaining notes are on the crystal's structure and ground state.", "The crystal lies 89 meV per atom above another structure of this formula, one built by analogy with a form of Ni₄AlGe, in space group Pmc2_1."]}, "run_times": {"this_property": ["r²SCAN single point with independent-particle optics (6 atoms, 972 k-points, 84 bands, k·p interpolation between the k-points): 96 s on 4 vCPUs (AMD EPYC)."]}}